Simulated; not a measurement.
{"material": "amorphous SiO₂/largely crystalline HfO₂ with an oxide layer of 50% Sn and 50% Te", "family": "dipole layers between amorphous silica and largely crystalline hafnia", "design": {"dopant": "Sn", "codopant": "Te", "share": 50}, "added_cations_1e14_per_cm2": {"Sn": 3.63, "Te": 3.63}, "method": "Learned potentials made this structure. NEP89 quenched the two films, and PET-MAD relaxed them, and then, with every mass set to 25 u, melted the middle of the stack at 5000 K, held it at 3200 K for 4.5 ps, cooled it to 1400 K in 9 ps and then to 100 K, and relaxed it. r²SCAN at 500 eV (PAW, Γ point, dipole correction) then relaxed it for up to 12 steps, towards 0.12 eV/Å. Atoms tagged 0 stayed where the potentials put them, and those tagged 2 moved as one body. The undoped stacks' and crystalline oxides' values were calculated beforehand in the DFT code, with the same PAW files. A threshold shift is the vacuum step of a blank, which is the same stack with a layer of HfO₂, less this stack's.", "check_against_measurements": "This method missed its check: for six elements, differences between mean shifts were 0.32 V off, where 0.25 was allowed and predicting no change gives 0.44. That supports a large change's direction, and not its size. The other quantities are unchecked. No measured shift was compared for Sn. No measured shift was compared for Te.", "limits": "There is no silicon channel, gate metal or fixed charge, and the layer was put at the interface by hand. The potentials have no explicit long-range electrostatics. PET-MAD's energies favour large dipoles more than r²SCAN's do, so it probably exaggerates differences between layers. The slab's free faces can set its gap. The melt's height is fixed by an assumed volume for each oxide, which the added thickness mostly repeats.", "note": "This is one small glass. Its step scatters from glass to glass by 0.6 to 1.2 V, depending on the layer, so only the mean of many is a prediction. A state's shares are as the DFT code divides it among the atoms, and another division would give other shares.", "zero_of_the_shifts": "The blank only adds HfO₂ to HfO₂, which should shift nothing, yet its vacuum step lies 0.26 ± 0.05 V from that of the stack with no layer, for an unknown cause. So the zero of these shifts is unsure by about that much, and those from the blank were mostly more negative than the measured ones.", "threshold_shift_of_all_cells_V": {"mean": -0.39, "standard_error": 0.078, "cells": 126, "mean_from_the_stack_with_no_layer": -0.134}, "r2SCAN": {"vacuum_step_hafnia_less_silica_eV": -1.483, "slab_gap_eV": 2.859, "highest_filled_state_shares": {"Si": 0.01, "O": 0.77, "Hf": 0.02, "Te": 0.19, "Sn": 0.01}, "lowest_empty_state_shares": {"Si": 0.04, "O": 0.51, "Hf": 0.01, "Te": 0.19, "Sn": 0.25}, "threshold_shift_V": -0.21, "largest_force_left_eV_per_angstrom": 0.097, "dopants": {"Sn": {"effective_coordination_number": 4.79, "oxygen_bond_angstrom": 2.024, "share_of_its_oxygens_on_Si": 0.59, "share_of_its_oxygens_on_Hf": 0.18}, "Te": {"effective_coordination_number": 3.41, "oxygen_bond_angstrom": 1.945, "share_of_its_oxygens_on_Si": 0.29, "share_of_its_oxygens_on_Hf": 0.5}}, "Si_O_Si_bridges": 40, "oxygens_on_one_Si": 16, "O_O_bonds": 0}, "structure_from_the_learned_potentials": {"cell_angstrom": [10.5, 10.5, 30.0], "elements": "Si O O O O O Si O O O O O Si Si O Si O O O Si O O O Si O Si Si Si O O Si Si O Si Si Si O O O Si Si O Si O O Si O O O O O Si O Si O O O O Si O Si O Si O O O O O O O O O O O O O O O Hf Hf O O O O O Hf Hf Hf Hf O O O O O O O Hf O Hf Hf O Hf O Hf Hf O O O O O Hf O O O O O O Hf O O O Hf O O Hf Hf O Hf O O Hf O Hf Hf O Hf O O O O O O Hf Hf O O O Te Te O Sn O Te O O O O O O Sn O O Sn Te O Sn O O", "tags": "110111110011111110000100100001110110001000001000001010101010001011100111111222121221212111212211212222212221112112122112121111122212212211122211111111111111111111111111", "positions_angstrom": [[10.039, 1.782, 11.864], [10.288, 6.069, 11.98], [5.498, 1.942, 7.943], [6.633, 10.323, 13.481], [8.91, 0.677, 12.292], [3.281, 7.688, 10.284], [2.33, 6.618, 9.583], [0.354, 1.646, 17.211], [8.62, 5.064, 6.844], [3.021, 6.167, 8.15], [4.6, 9.705, 11.697], [7.246, 4.573, 11.543], [5.337, 10.466, 10.422], [8.033, 3.817, 12.736], [2.159, 6.753, 12.852], [1.891, 7.493, 14.281], [5.843, 6.455, 10.407], [2.45, 4.68, 5.941], [6.457, 4.384, 8.172], [3.416, 8.642, 6.405], [3.221, 0.674, 7.583], [8.184, 5.906, 9.426], [1.993, 8.897, 7.2], [6.089, 3.212, 7.121], [6.942, 7.127, 19.121], [8.752, 9.887, 7.466], [2.376, 6.126, 6.635], [6.188, 8.374, 7.956], [5.011, 3.895, 6.118], [4.216, 1.059, 9.9], [1.303, 5.567, 12.112], [7.303, 0.95, 12.501], [9.232, 0.253, 6.166], [7.36, 6.024, 10.835], [3.604, 2.048, 15.636], [0.744, 7.982, 7.727], [3.233, 3.182, 7.936], [9.786, 8.64, 7.638], [0.977, 7.46, 9.237], [7.53, 5.58, 7.96], [8.826, 3.444, 6.745], [0.48, 1.343, 7.784], [0.002, 1.269, 6.224], [3.533, 9.895, 5.374], [1.977, 5.404, 10.625], [3.462, 3.5, 6.337], [7.404, 2.807, 6.273], [4.726, 8.61, 7.338], [8.807, 0.345, 8.785], [3.287, 2.171, 5.43], [6.004, 5.161, 17.477], [3.953, 1.818, 8.485], [0.904, 1.679, 12.736], [2.821, 0.724, 5.977], [1.402, 4.243, 13.035], [9.991, 2.781, 5.817], [7.171, 2.466, 13.115], [9.069, 2.975, 8.287], [4.742, 4.213, 17.366], [6.768, 6.92, 7.537], [9.789, 1.638, 8.844], [0.836, 6.633, 6.797], [1.094, 2.874, 13.849], [7.237, 9.408, 7.292], [6.573, 0.807, 11.047], [10.43, 1.704, 10.305], [9.407, 3.25, 12.078], [3.229, 7.18, 5.724], [1.272, 0.677, 5.463], [0.246, 7.238, 14.64], [7.825, 7.16, 11.914], [5.868, 9.161, 9.498], [9.098, 5.433, 20.631], [1.105, 5.334, 20.827], [9.124, 1.884, 20.948], [10.17, 5.35, 24.577], [2.113, 5.356, 24.616], [7.681, 3.608, 22.808], [2.709, 1.821, 19.142], [0.965, 0.1, 24.196], [8.2, 2.058, 16.955], [10.207, 3.599, 22.619], [2.114, 8.849, 24.616], [8.25, 7.947, 14.844], [4.914, 5.362, 24.558], [10.472, 0.067, 20.521], [3.545, 8.854, 23.081], [0.053, 3.586, 20.46], [2.587, 5.373, 19.394], [1.543, 7.03, 19.039], [4.916, 1.861, 24.559], [4.114, 7.173, 18.927], [10.207, 7.102, 22.62], [4.956, 7.106, 22.599], [1.432, 10.397, 18.587], [6.391, 8.897, 20.778], [8.798, 5.357, 23.104], [5.601, 9.192, 15.609], [8.797, 1.857, 23.103], [0.965, 7.102, 24.198], [7.683, 7.109, 22.808], [6.206, 0.11, 24.191], [4.915, 8.859, 24.555], [2.69, 8.799, 19.336], [0.966, 3.601, 24.198], [2.427, 0.102, 22.798], [4.955, 3.605, 22.603], [3.876, 8.738, 20.986], [9.082, 8.833, 20.999], [6.438, 1.786, 20.823], [6.207, 3.608, 24.191], [2.345, 2.686, 14.837], [7.73, 8.711, 17.153], [7.355, 5.359, 24.621], [3.839, 1.981, 20.885], [2.429, 3.605, 22.801], [10.17, 8.858, 24.575], [7.85, 8.965, 19.281], [2.5, 9.01, 14.219], [2.116, 1.851, 24.616], [3.032, 1.498, 17.065], [6.207, 7.109, 24.188], [9.533, 7.72, 18.782], [2.884, 8.62, 17.217], [5.424, 7.081, 20.532], [7.729, 5.266, 18.884], [3.842, 0.058, 19.182], [3.546, 1.854, 23.084], [7.357, 1.861, 24.626], [7.679, 0.111, 22.809], [5.408, 3.524, 20.555], [7.354, 8.86, 24.622], [3.545, 5.356, 23.083], [5.303, 0.106, 20.526], [2.426, 7.104, 22.796], [8.797, 8.86, 23.102], [4.918, 7.719, 13.412], [1.634, 3.648, 19.005], [6.843, 3.456, 19.07], [4.954, 0.107, 22.602], [10.174, 1.851, 24.572], [10.205, 0.098, 22.617], [10.484, 7.108, 20.47], [7.92, 1.766, 19.213], [3.872, 5.323, 20.912], [6.651, 0.146, 18.915], [8.338, 4.905, 13.909], [1.272, 0.009, 16.647], [7.412, 9.663, 15.475], [9.355, 3.463, 18.851], [4.477, 9.629, 13.913], [3.423, 5.29, 17.352], [4.018, 7.146, 16.752], [2.678, 6.65, 15.425], [8.846, 5.708, 17.153], [6.384, 5.296, 20.692], [4.249, 3.436, 18.771], [9.187, 0.097, 19.034], [4.218, 0.934, 14.654], [9.406, 7.531, 16.737], [4.654, 3.223, 16.086], [1.147, 8.913, 20.695], [9.079, 6.704, 13.404], [9.72, 3.11, 16.661], [10.312, 9.302, 16.48], [4.768, 7.648, 11.486], [1.15, 1.722, 20.497], [10.223, 2.745, 14.727]]}, "structure_after_r2SCAN": {"cell_angstrom": [10.5, 10.5, 30.0], "elements": "Si O O O O O Si O O O O O Si Si O Si O O O Si O O O Si O Si Si Si O O Si Si O Si Si Si O O O Si Si O Si O O Si O O O O O Si O Si O O O O Si O Si O Si O O O O O O O O O O O O O O O Hf Hf O O O O O Hf Hf Hf Hf O O O O O O O Hf O Hf Hf O Hf O Hf Hf O O O O O Hf O O O O O O Hf O O O Hf O O Hf Hf O Hf O O Hf O Hf Hf O Hf O O O O O O Hf Hf O O O Te Te O Sn O Te O O O O O O Sn O O Sn Te O Sn O O", "tags": "110111110011111110000100100001110110001000001000001010101010001011100111111222121221212111212211212222212221112112122112121111122212212211122211111111111111111111111111", "positions_angstrom": [[10.228, 1.793, 11.821], [10.652, 6.149, 12.005], [5.498, 1.942, 7.943], [6.942, 10.252, 13.422], [9.098, 0.684, 12.217], [3.348, 7.755, 10.236], [2.387, 6.666, 9.563], [0.892, 1.508, 17.037], [8.62, 5.064, 6.844], [3.021, 6.167, 8.15], [4.732, 9.65, 11.728], [7.396, 4.541, 11.533], [5.404, 10.43, 10.417], [8.206, 3.787, 12.708], [2.606, 6.688, 12.815], [2.312, 7.422, 14.284], [5.877, 6.436, 10.56], [2.45, 4.68, 5.941], [6.457, 4.384, 8.172], [3.416, 8.642, 6.405], [3.221, 0.674, 7.583], [8.181, 5.913, 9.414], [1.993, 8.897, 7.2], [6.089, 3.212, 7.121], [7.618, 7.034, 18.961], [8.752, 9.887, 7.466], [2.376, 6.126, 6.635], [6.188, 8.374, 7.956], [5.011, 3.895, 6.118], [4.266, 1.022, 9.892], [1.627, 5.55, 12.101], [7.488, 0.923, 12.428], [9.232, 0.253, 6.166], [7.422, 6.016, 10.858], [4.063, 2.054, 15.484], [0.744, 7.982, 7.727], [3.233, 3.182, 7.936], [9.786, 8.64, 7.638], [1.008, 7.466, 9.242], [7.53, 5.58, 7.96], [8.826, 3.444, 6.745], [0.48, 1.343, 7.784], [0.002, 1.269, 6.224], [3.533, 9.895, 5.374], [2.194, 5.408, 10.586], [3.462, 3.5, 6.337], [7.404, 2.807, 6.273], [4.726, 8.61, 7.338], [8.807, 0.345, 8.785], [3.287, 2.171, 5.43], [6.616, 5.053, 17.326], [3.953, 1.818, 8.485], [1.156, 1.668, 12.596], [2.821, 0.724, 5.977], [1.73, 4.209, 12.97], [9.991, 2.781, 5.817], [7.359, 2.429, 13.069], [9.069, 2.975, 8.287], [5.342, 4.129, 17.199], [6.768, 6.92, 7.537], [9.789, 1.638, 8.844], [0.836, 6.633, 6.797], [1.46, 2.808, 13.736], [7.237, 9.408, 7.292], [6.654, 0.782, 11.031], [10.523, 1.731, 10.249], [9.61, 3.26, 12.081], [3.229, 7.18, 5.724], [1.272, 0.677, 5.463], [0.682, 7.103, 14.638], [8.068, 7.106, 11.866], [5.92, 9.153, 9.474], [9.789, 5.35, 20.473], [1.795, 5.238, 20.696], [9.825, 1.79, 20.795], [10.901, 5.244, 24.42], [2.844, 5.25, 24.46], [8.412, 3.502, 22.652], [3.38, 1.725, 19.011], [1.696, -0.006, 24.04], [8.809, 2.067, 16.843], [10.938, 3.494, 22.463], [2.845, 8.744, 24.46], [8.731, 7.98, 14.694], [5.645, 5.256, 24.401], [11.164, -0.039, 20.365], [4.276, 8.749, 22.925], [0.733, 3.49, 20.318], [3.25, 5.26, 19.266], [2.223, 6.921, 18.892], [5.647, 1.755, 24.403], [4.786, 7.078, 18.738], [10.938, 6.996, 22.464], [5.687, 7.001, 22.443], [2.074, 10.294, 18.44], [7.092, 8.802, 20.632], [9.529, 5.252, 22.948], [6.099, 9.162, 15.61], [9.528, 1.752, 22.947], [1.696, 6.997, 24.042], [8.414, 7.004, 22.652], [6.937, 0.004, 24.035], [5.646, 8.753, 24.399], [3.37, 8.701, 19.178], [1.697, 3.496, 24.042], [3.158, -0.004, 22.642], [5.686, 3.499, 22.447], [4.586, 8.633, 20.81], [9.792, 8.715, 20.833], [7.132, 1.681, 20.674], [6.938, 3.503, 24.035], [2.744, 2.598, 14.687], [8.365, 8.642, 17.012], [8.086, 5.254, 24.464], [4.545, 1.879, 20.731], [3.16, 3.499, 22.645], [10.901, 8.752, 24.419], [8.532, 8.869, 19.141], [2.912, 8.931, 14.178], [2.847, 1.745, 24.459], [3.57, 1.508, 16.932], [6.938, 7.004, 24.032], [10.223, 7.632, 18.587], [3.539, 8.541, 17.068], [6.11, 6.987, 20.362], [8.371, 5.156, 18.721], [4.506, -0.032, 19.018], [4.277, 1.748, 22.928], [8.088, 1.755, 24.47], [8.41, 0.005, 22.653], [6.084, 3.428, 20.392], [8.085, 8.755, 24.465], [4.276, 5.251, 22.927], [5.986, 0.004, 20.359], [3.157, 6.999, 22.64], [9.528, 8.754, 22.946], [5.284, 7.668, 13.437], [2.28, 3.544, 18.872], [7.478, 3.347, 18.905], [5.685, 0.002, 22.446], [10.905, 1.746, 24.416], [10.936, -0.008, 22.46], [11.166, 7.009, 20.304], [8.58, 1.675, 19.081], [4.575, 5.215, 20.749], [7.319, 0.045, 18.755], [8.555, 4.874, 13.872], [1.856, -0.069, 16.519], [7.898, 9.621, 15.42], [9.994, 3.394, 18.735], [4.93, 9.59, 13.904], [4.02, 5.194, 17.209], [4.589, 7.03, 16.582], [3.111, 6.565, 15.401], [9.43, 5.64, 16.975], [7.074, 5.197, 20.52], [4.89, 3.335, 18.603], [9.85, 0.007, 18.899], [4.648, 0.916, 14.521], [10.051, 7.45, 16.551], [5.149, 3.215, 15.867], [1.849, 8.812, 20.544], [9.316, 6.634, 13.323], [10.354, 3.057, 16.569], [10.9, 9.257, 16.321], [4.683, 7.563, 11.597], [1.842, 1.615, 20.36], [10.608, 2.693, 14.634]]}, "run_times": ["melt and quench of 2 cells with the learned potential PET-MAD, 64 runs (168 atoms): 2,907 to 5,144 s each on 4 vCPUs (AMD EPYC).", "r²SCAN relaxation, 128 runs (168 atoms): 144 to 926 s each on 16 vCPUs (AMD EPYC, Intel Xeon).", "HSE06 single point, 4 runs (168 atoms): 432 to 620 s each on 16 vCPUs (AMD EPYC)."]}